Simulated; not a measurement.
{"formula": "LaRuSbO", "space_group": "P4/nmm", "property": "relaxed structure and formation energy", "method": {"name": "r²SCAN", "program": "dft", "known_error": "On compounds other than oxides and halides in our tests, it missed measured formation enthalpies by 0.06 eV per atom and volumes by 1.6% on average. Its competing phases and elements may have used any of our builds. Put on one zero, their energies agreed within 0.13 meV per atom in nine of ten, but about one magnetic run in fifty ended in another state."}, "notes": ["A learned potential took the relaxation's first steps, and DFT finished it. No distortion of lower symmetry was looked for, except any that an order of spins or orbitals brings, so the crystal may be unstable against one.", "The values with spin–orbit coupling rest on a further run, with no atom moved. All the others leave it out.", "The hull is built from a list of measured and predicted phases of these elements, in the same method. Most of those were relaxed by a learned potential and then loosely by DFT, which in a few left the potential's cell as it was.", "In our tests the cohesive energies of 22 transition metals missed by 0.4 eV per atom on average, and a compound carries its elements' errors in proportion.", "The states at the Fermi level are averaged over about 0.1 eV.", "Our list of phases has no other structure of this formula, so none was compared."], "structure": {"origin_choice": 2, "cell": {"a": 4.257, "c": 8.922}, "sites": [["La", "2c", 0.25, 0.25, 0.3727], ["Ru", "2a", 0.75, 0.25, 0], ["Sb", "2c", 0.25, 0.25, 0.8377], ["O", "2b", 0.75, 0.25, 0.5]], "relaxed_in": "r²SCAN", "before_relaxation": {"source": "a calculated one from the Alexandria database", "space_group": "P4/nmm", "origin_choice": 2, "cell": {"a": 4.275, "c": 8.92}, "sites": [["La", "2c", 0.25, 0.25, 0.373], ["Ru", "2a", 0.75, 0.25, 0], ["Sb", "2c", 0.25, 0.25, 0.835], ["O", "2b", 0.75, 0.25, 0.5]]}}, "values": {"formation_energy_eV_per_atom": -1.89, "energy_above_hull_meV_per_atom": 21, "cohesive_energy_eV_per_atom": 5.79, "band_gap_eV": 0.0, "states_at_fermi_level_per_eV_per_atom": 0.29, "unenhanced_sommerfeld_coefficient_mJ_per_K2_per_mol_of_atoms": 0.68, "density_g_per_cm3": 7.76, "volume_Å3_per_atom": 20.21, "magnetic_order": "none", "formation_energy_with_spin_orbit_eV_per_atom": -1.889, "band_gap_with_spin_orbit_eV": 0.0, "states_at_fermi_level_with_spin_orbit_per_eV_per_atom": 0.29, "dimensions_of_bonding": 3, "is_polar": false, "nearest_neighbours_Å": {"La–O": 2.41, "Ru–Sb": 2.57}, "neighbours": {"La": "4 O at 2.41 Å, 4 Sb at 3.55 Å and 4 La at 3.77 Å [1 more Sb at 4.15 Å]", "Ru": "4 Sb at 2.57 Å and 4 Ru at 3.01 Å", "Sb": "4 Ru at 2.57 Å and 4 La at 3.55 Å [1 more La at 4.15 Å]", "O": "4 La at 2.41 Å [OLa₄ tetrahedron, angles 103 to 124°]"}, "shortest_distances_of_other_pairs_Å": {"La–Ru": 3.95}, "lowest_mixture_of_other_formulas": [{"formula": "La2SbO2", "space_group": "Cmce", "share_of_atoms": 0.625, "formation_energy_eV_per_atom": -2.971, "structure_is_from": "our own calculations"}, {"formula": "RuSb2", "space_group": "Pnnm", "share_of_atoms": 0.188, "formation_energy_eV_per_atom": -0.286, "structure_is_from": "the Materials Project"}, {"formula": "Ru", "share_of_atoms": 0.188}], "energy_above_that_mixture_meV_per_atom": 21}, "notes_on_the_results": {"notes": ["Through its 4 O, La shares edges with 4 La, and corners with 4 La (La–O–La 124°). That count leaves out Ru and Sb.", "The formation energy is relative to double hcp La, hcp Ru, rhombohedral Sb and O₂ molecules.", "No lower state came from starting with parallel or opposed spins.", "It has no gap, as the valence and conduction bands overlap, by at least 0.69 eV.", "With spin–orbit coupling it has no gap, as the valence and conduction bands overlap by at least 0.76 eV. Without it there is none, as they overlap by at least 0.69 eV. The two overlaps come from different k-points, so a change in them needn't all be the coupling's."]}, "run_times": {"relaxation_and_ground_state": ["The learned potential PET-MAD, first guess at the structure, which DFT may not use (8 atoms): 11 s on 4 vCPUs (AMD EPYC).", "r²SCAN single point, 10 runs: from 7 s (8 atoms, 200 k-points, light settings) to 41 s (8 atoms, 192 k-points, spin-polarised, light settings) on 4 vCPUs (AMD EPYC), summing to 2.7 min.", "r²SCAN single point, 2 runs (16 atoms, spin-polarised, light settings): 11 s (100 k-points) and 14 s (96 k-points) on 16 vCPUs (AMD EPYC).", "r²SCAN relaxation (8 atoms, 216 k-points, 6 steps): 21 s on 4 vCPUs (AMD EPYC).", "r²SCAN relaxation (8 atoms, 512 k-points, 6 steps): 13 s on 16 vCPUs (AMD EPYC).", "r²SCAN single point with band energies, 3 runs (8 atoms, 294 k-points): from 11 s (bands at 14 k-points) to 22 s (bands at 144 k-points) on 4 vCPUs (AMD EPYC), summing to 45 s.", "r²SCAN single point with band energies (8 atoms, 294 k-points, bands at 425 k-points): 11 s on 16 vCPUs (AMD EPYC).", "r²SCAN single point with density of states (8 atoms, 128 k-points, 1,024-point k-mesh for the density of states): 16 s on 4 vCPUs (AMD EPYC).", "r²SCAN+SOC single point with density of states (8 atoms, 128 k-points, 1,024-point k-mesh for the density of states): 19 s on 16 vCPUs (AMD EPYC).", "r²SCAN+SOC single point with band energies (8 atoms, 128 k-points, bands at 13 k-points): 7 s on 16 vCPUs (AMD EPYC).", "Together these used 37 vCPU-minutes."]}}